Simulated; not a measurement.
{"material": "amorphous As₂₉Ge₁₀In₉Se₅₂", "nominal_atomic_percent": {"As": 29.0, "Ge": 10.0, "In": 9.0, "Se": 52.0}, "how_its_cells_were_made": "A learned potential (a NEP) cooled 6 melts of about 100 atoms (starting temperature 1200 K) at 0.7 K/ps, under 0.3 GPa, and another, PET-MAD, annealed them. VASP, in r²SCAN+rVV10 without spin, then relaxed each glass's atoms and volume at 0 K. The melts were cooled under a load, which was chosen to bring six trial glasses near their measured densities. So fast a quench leaves more disorder than a real glass has, and the composition may really crystallise or unmix.", "cell": "Number 3 of 6. One cell's values scatter about the glass's.", "atoms_in_the_cell": {"As": 29, "Ge": 10, "In": 9, "Se": 52}, "structure": {"method": "A learned potential's quench, last relaxed in r²SCAN+rVV10 by our DFT code.", "cubic_cell_side_angstrom": 14.251, "positions_angstrom": {"As": [[0.21, 11.01, 13.4], [13.42, 10.43, 1.34], [3.81, 7.98, 1.31], [4.97, 12.8, 10.94], [0.43, 3.72, 11.92], [7.41, 11.42, 12.66], [5.45, 9.83, 1.16], [4.5, 8.88, 11.49], [5.4, 0.87, 5.77], [12.86, 6.06, 6.09], [5.77, 12.96, 6.85], [13.78, 4.21, 14.22], [2.98, 13.62, 9.61], [12.69, 6.37, 13.6], [11.77, 6.2, 1.65], [8.88, 5.12, 7.71], [8.86, 1.48, 0.79], [10.41, 12.63, 14.1], [9.72, 9.64, 7.04], [2.19, 8.95, 2.9], [1.35, 8.36, 7.44], [7.68, 3.63, 14.24], [13.93, 1.88, 4.31], [11.77, 7.02, 8.22], [5.95, 11.59, 4.78], [3.1, 7.07, 6.33], [10.0, 4.73, 0.53], [6.78, 0.72, 3.67], [5.17, 7.17, 3.2]], "Ge": [[10.92, 8.46, 4.06], [9.42, 12.36, 9.73], [3.4, 11.06, 11.83], [12.31, 13.91, 8.1], [6.26, 9.26, 13.13], [12.09, 10.25, 6.82], [9.43, 1.7, 8.83], [13.35, 13.55, 1.59], [3.61, 0.31, 4.2], [2.21, 5.19, 12.77]], "In": [[2.99, 3.76, 3.09], [6.43, 5.73, 11.2], [3.8, 2.06, 11.66], [3.17, 10.02, 8.32], [12.94, 3.36, 8.78], [1.43, 6.69, 9.49], [2.65, 2.48, 7.26], [6.48, 4.08, 4.67], [5.98, 7.44, 8.04]], "Se": [[13.61, 13.24, 13.48], [11.7, 12.84, 10.12], [1.68, 7.34, 12.03], [0.27, 8.33, 1.59], [9.62, 0.41, 13.05], [7.92, 3.55, 11.94], [10.85, 5.13, 12.59], [10.56, 0.81, 6.93], [13.08, 12.37, 6.45], [8.89, 11.84, 7.48], [2.13, 6.85, 4.11], [1.39, 1.62, 12.45], [12.99, 5.92, 9.96], [10.86, 2.75, 10.31], [8.39, 2.42, 4.28], [5.43, 4.89, 2.32], [11.95, 3.84, 6.44], [8.38, 11.57, 0.63], [13.03, 9.22, 4.87], [4.53, 5.75, 9.34], [7.05, 8.43, 2.28], [1.57, 0.62, 5.53], [7.45, 7.23, 13.12], [2.52, 11.34, 14.04], [8.02, 0.02, 9.87], [10.68, 8.31, 1.69], [3.39, 12.61, 7.39], [9.14, 10.55, 11.26], [14.15, 0.98, 8.7], [4.03, 12.28, 3.53], [7.42, 6.14, 6.02], [0.53, 4.06, 4.06], [5.57, 9.79, 9.49], [11.02, 13.32, 2.1], [1.62, 5.16, 0.85], [4.44, 4.34, 12.78], [1.16, 4.35, 8.16], [10.9, 2.68, 1.34], [4.03, 3.95, 5.55], [1.62, 11.1, 10.28], [8.26, 6.81, 9.37], [0.4, 11.95, 2.74], [5.04, 0.1, 12.76], [4.73, 8.84, 6.07], [0.07, 1.4, 2.01], [7.58, 3.13, 8.22], [10.72, 6.3, 4.97], [7.89, 12.9, 4.18], [4.31, 1.5, 9.07], [3.67, 1.45, 2.15], [9.1, 9.79, 4.73], [12.71, 9.18, 8.86]]}}, "density": {"method": "The volume that VASP's r²SCAN+rVV10 gave after the learned potential's quench.", "known_error": "It was about 4% under the measured density in 32 chalcogenide glasses and films.", "g_per_cm3": 4.61}, "thermal_conductivity": {"method": "Calculated by the harmonic theory of Allen and Feldman, in r²SCAN+rVV10 without spin, by our plane-wave PAW DFT code. That relaxed the cell's atoms again at its volume, to 0.003 eV/Å, and found its force constants by perturbation theory, at 300 eV and Γ. They were interpolated to 4×4×4 wavevectors, with the long-ranged forces of the Born charges. A mode's diffusivity sums its couplings to the others by the heat flux, and we gave that sum's delta function a Gaussian's standard deviation of 0.41 meV, which is four spacings of the lower half of the modes. The modes have Bose–Einstein statistics, and the structure is frozen at every temperature. Anharmonicity, the long free paths of sound waves, any electrons' heat and a film's interfaces are left out.", "known_error": "It usually reads low, and it failed its check on changes. For about 35 chalcogenide glasses and films at room temperature, it gave a median of about 0.75 of the measured value, and 0.6 to 1.15 for eight in ten. Most bulk selenides read about 0.7, as did Ge₂Sb₂Te₅, the best-measured film, while one laboratory's films and two Te-rich glasses mostly read high. It followed the changes among bulk Ge–Ga–Se glasses, but among like tellurides it did worse than assuming none. Other temperatures are unchecked, and many such glasses soften or crystallise below 600 K.", "cautions": ["Some of these results are doubtful; see the notes after them."], "at_300_k_w_per_m_k": 0.155, "along_x_y_and_z_at_300_k_w_per_m_k": [0.138, 0.184, 0.144], "by_temperature_w_per_m_k": {"100 K": 0.14, "150 K": 0.149, "200 K": 0.152, "250 K": 0.154, "300 K": 0.155, "400 K": 0.156, "500 K": 0.157, "600 K": 0.157}, "notes_on_the_results": {"cautions": ["In this cell, some interpolated modes away from Γ are imaginary, and are left out."]}}, "dielectric_response": {"method": "Perturbation theory in r²SCAN+rVV10 by our DFT code, on one shifted k-point, with the ions' part from the harmonic modes at Γ. One soft mode can dominate that part in a cell.", "known_error": "These weren't checked against measurements, and defect levels in a quenched cell's gap can inflate them. In 99 chalcogenide cells the electronic constant was a median 6% above that of a method in VASP, and the static one 9%.", "electronic_dielectric_constant": 8.02, "static_dielectric_constant": 17.3, "mean_born_charges_e": {"As": 0.89, "Ge": 2.36, "In": 3.02, "Se": -1.47}}, "run_times": ["r²SCAN+rVV10 relaxation, perturbation theory with a field and Allen–Feldman sums in our DFT code (100 atoms): 1,013 s on 16 vCPUs (AMD EPYC)."]}